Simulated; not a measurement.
{"formula": "LaYAu2Ga2", "space_group": "P-3m1", "property": "relaxed structure and formation energy", "method": {"name": "r²SCAN", "program": "our DFT code", "known_error": "On alloys and other crystals with few anions or none in our tests, it missed measured formation enthalpies by 0.05 eV per atom and volumes by 1.5% on average. Its competing phases and elements may have used any of our builds. Put on one zero, their energies agreed within 0.13 meV per atom in nine of ten, but about one magnetic run in fifty ended in another state."}, "notes": ["A learned potential took the relaxation's first steps, and DFT finished it. No distortion of lower symmetry was looked for, except any that an order of spins or orbitals brings, so the crystal may be unstable against one.", "The values with spin–orbit coupling rest on a further run, with no atom moved. All the others leave it out. In our tests on six compounds, our DFT code and VASP differed by 0.01 eV per atom on average in the coupling's effect on the formation energy.", "The hull is built from a list of measured and predicted phases of these elements, in the same method. Most of those were relaxed by a learned potential and then loosely by DFT, which in a few left the potential's cell as it was.", "In our tests the cohesive energies of 22 transition metals missed by 0.4 eV per atom on average, and a compound carries its elements' errors in proportion.", "The states at the Fermi level are averaged over about 0.1 eV.", "The formation energy is relative to double hcp La, hcp Y (ferromagnetic in r²SCAN, unlike the real metal; the moments lower that metal by about 40 meV per Y atom), fcc Au and α-Ga.", "Our list of phases has no other structure of this formula, so none was compared."], "structure": {"cell": {"a": 4.54, "c": 7.491}, "sites": [["La", "1a", 0, 0, 0], ["Y", "1b", 0, 0, 0.5], ["Au", "2d", "1/3", "2/3", 0.2827], ["Ga", "2d", "1/3", "2/3", 0.7175]], "relaxed_in": "r²SCAN", "before_relaxation": {"source": "a calculated one from the Alexandria database", "space_group": "P-3m1", "cell": {"a": 4.583, "c": 7.473}, "sites": [["La", "1a", 0, 0, 0], ["Y", "1b", 0, 0, 0.5], ["Au", "2d", "1/3", "2/3", 0.2783], ["Ga", "2d", "1/3", "2/3", 0.7249]]}}, "values": {"formation_energy_eV_per_atom": -0.887, "energy_above_hull_meV_per_atom": 26, "cohesive_energy_eV_per_atom": 4.32, "band_gap_eV": 0.0, "states_at_fermi_level_per_eV_per_atom": 0.44, "unenhanced_sommerfeld_coefficient_mJ_per_K2_per_mol_of_atoms": 1.03, "density_g_per_cm3": 9.45, "volume_Å3_per_atom": 22.29, "magnetic_order": "none", "formation_energy_with_spin_orbit_eV_per_atom": -0.914, "band_gap_with_spin_orbit_eV": 0.0, "states_at_fermi_level_with_spin_orbit_per_eV_per_atom": 0.44, "dimensions_of_bonding": 3, "is_polar": false, "nearest_neighbours_Å": {"Au–Ga": 2.62, "Y–Au": 3.09, "La–Ga": 3.37}, "neighbours": {"La": "6 Ga at 3.37 Å, 6 Au at 3.37 Å and 2 Y at 3.75 Å", "Y": "6 Au at 3.09 Å, 6 Ga at 3.09 Å and 2 La at 3.75 Å", "Au": "4 Ga (3 at 2.62 and 1 at 3.26 Å), 3 Y at 3.09 Å and 3 La at 3.37 Å", "Ga": "4 Au (3 at 2.62 and 1 at 3.26 Å), 3 Y at 3.09 Å and 3 La at 3.37 Å"}, "lowest_mixture_of_other_formulas": [{"formula": "LaAuGa", "space_group": "Imm2", "share_of_atoms": 0.5, "formation_energy_eV_per_atom": -0.905, "structure_is_from": "Alexandria"}, {"formula": "YAuGa", "space_group": "Imm2", "share_of_atoms": 0.5, "formation_energy_eV_per_atom": -0.921, "structure_is_by_analogy": true}], "energy_above_that_mixture_meV_per_atom": 26}, "notes_on_the_results": {"notes": ["No lower state came from starting with parallel or opposed spins."]}, "run_times": {"relaxation_and_ground_state": ["The learned potential PET-MAD, first guess at the structure, which DFT may not use (6 atoms): 14 s on 4 vCPUs (AMD EPYC).", "Our DFT code, r²SCAN single point, 7 runs: from 9 s (6 atoms, 75 k-points, spin-polarised) to 19 s (12 atoms, 144 k-points, spin-polarised, light settings) on 4 vCPUs, summing to 87 s.", "Our DFT code, r²SCAN single point, 2 runs (12 atoms, 144 k-points, spin-polarised, light settings): 11 to 15 s each on 16 vCPUs (AMD EPYC).", "Our DFT code, r²SCAN relaxation (6 atoms, 320 k-points, 7 steps): 19 s on 4 vCPUs (AMD EPYC).", "Our DFT code, r²SCAN single point with band energies (6 atoms, 450 k-points, bands at 202 k-points): 22 s on 4 vCPUs (AMD EPYC).", "Our DFT code, r²SCAN single point with density of states (6 atoms, 196 k-points, 1,568-point k-mesh for the density of states): 13 s on 4 vCPUs (AMD EPYC).", "Our DFT code, r²SCAN+SOC single point with density of states (6 atoms, 196 k-points, 1,568-point k-mesh for the density of states): 18 s on 16 vCPUs (AMD EPYC).", "Together these used 22 vCPU-minutes."]}}